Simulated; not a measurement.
{"formula": "Cs4CuAuAs2", "space_group": "C2/m", "property": "band gap", "method": {"name": "HSE06, without phonons or spin–orbit coupling, but for the values that name the coupling", "program": "dft", "known_error": "In our tests on 80 compounds of Cu or Ag, HSE06 missed the measured gap by 0.35 eV on average, and was usually too narrow."}, "notes": ["The change that spin–orbit coupling makes to the gap is from HSE06 made self-consistent with it.", "Coordinates of k are in the reciprocal axes of the conventional cell."], "values": {"band_gap_eV": 1.5, "gap_type": "indirect", "valence_top_at": "Γ", "conduction_bottom_at": "zone-boundary point k = (0.5, 0.5, 0)", "least_direct_gap_eV": 1.64, "least_direct_gap_at": "Γ", "band_gap_with_spin_orbit_eV": 1.47, "least_direct_gap_with_spin_orbit_eV": 1.6}, "structure": {"cell": {"a": 7.751, "b": 11.065, "c": 6.418, "beta": 90.99}, "sites": [["Cs", "8j", 0.1533, 0.3305, 0.2522], ["Cu", "2a", 0, 0, 0], ["Au", "2c", 0, 0, 0.5], ["As", "4i", 0.2317, 0, 0.2338]], "relaxed_in": "r²SCAN+rVV10", "starting_structure": "a calculated one from the Open Quantum Materials Database"}, "ground_state": {"method": "r²SCAN+rVV10", "program": "dft", "energy_above_hull_meV_per_atom": 0, "band_gap_eV": 1.03, "band_gap_with_spin_orbit_eV": 1.0, "magnetic_order": "none"}, "run_times": {"this_property": ["HSE06 single point with band energies, 2 runs (8 atoms, bands at 1 k-point): 14 s (3×3×3 k-mesh) and 17 s (64 k-points) on 16 vCPUs.", "HSE06+SOC single point with band energies (8 atoms, 3×3×3 k-mesh, bands at 1 k-point): 2.2 min on 16 vCPUs (Intel Xeon).", "Together these used 43 vCPU-minutes."]}}